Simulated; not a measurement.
{"formula": "CsCuCdO2", "space_group": "P2/c", "property": "Bader charges", "method": {"name": "r²SCAN, with Bader's analysis of the density", "program": "our DFT code", "known_error": "In our tests on over 100 crystals, our DFT code's and VASP's mean charges of an element differed by 0.01 e in the median, and by about 0.3 e at most, in perchlorates, where our DFT code's match a calculation with all the electrons."}, "notes": ["A Bader charge is not an oxidation state: in a salt it's usually smaller, and in an alloy it also counts how the atoms share the space.", "Our own script averages the atoms' charges, and gives any maximum of the density on a bond between two like atoms of a non-metal or metalloid to those atoms.", "The remaining notes are on the crystal's structure and ground state.", "r²SCAN binds monovalent Cu in oxides too weakly against divalent Cu and the metal, by about 0.1 eV for each Cu atom in our test against measurement. So it makes Cu₂O unstable against CuO and Cu, though the real one is stable.", "r²SCAN puts Cu's and Ag's filled d levels too high, so such a compound's gap is typically 0.8 to 1.5 eV too narrow, and can close."], "values": {"mean_charges_e": {"Cs": 0.84, "Cu": 0.49, "Cd": 1.07, "O": -1.2}, "mean_basin_volumes_Å3": {"Cs": 34.8, "Cu": 16.0, "Cd": 16.7, "O": 15.7}}, "structure": {"cell": {"a": 6.667, "b": 4.732, "c": 6.463, "beta": 104.16}, "sites": [["Cs", "2e", 0, 0.2701, 0.25], ["Cu", "2b", 0.5, 0.5, 0], ["Cd", "2f", 0.5, 0.9794, 0.25], ["O", "4g", 0.3125, 0.2141, 0.9618]], "relaxed_in": "r²SCAN", "starting_structure": "a calculated one from the Alexandria database"}, "ground_state": {"method": "r²SCAN", "program": "our DFT code", "energy_above_hull_meV_per_atom": 46, "magnetic_order": "none"}, "run_times": {"this_property": ["Our DFT code, r²SCAN single point with Bader charges (10 atoms, 200 k-points): 37 s on 4 vCPUs (Intel Xeon)."]}}